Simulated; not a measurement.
{"formula": "CaHf4Rh5", "space_group": "P4/mmm", "property": "relaxed structure and formation energy", "method": {"name": "r²SCAN", "program": "dft", "known_error": "On alloys and other crystals with few anions or none in our tests, it missed measured formation enthalpies by 0.05 eV per atom and volumes by 1.5% on average. Its competing phases and elements may have used any of our builds. Put on one zero, their energies agreed within 0.13 meV per atom in nine of ten, but about one magnetic run in fifty ended in another state."}, "notes": ["A learned potential took the relaxation's first steps, and DFT finished it. No distortion of lower symmetry was looked for, except any that an order of spins or orbitals brings, so the crystal may be unstable against one.", "The values with spin–orbit coupling rest on a further run, with no atom moved. All the others leave it out.", "The hull is built from a list of measured and predicted phases of these elements, in the same method. Most of those were relaxed by a learned potential and then loosely by DFT, which in a few left the potential's cell as it was.", "In our tests the cohesive energies of 22 transition metals missed by 0.4 eV per atom on average, and a compound carries its elements' errors in proportion.", "The states at the Fermi level are averaged over about 0.1 eV.", "A label such as Hf1 counts that element's sites, in the structure's order.", "The formation energy is relative to fcc Ca, hcp Hf and fcc Rh.", "Our list of phases has no other structure of this formula, so none was compared."], "structure": {"cell": {"a": 3.25, "c": 17.067}, "sites": [["Ca", "1a", 0, 0, 0], ["Hf", "2g", 0, 0, 0.2093], ["Hf", "2g", 0, 0, 0.4041], ["Rh", "1d", 0.5, 0.5, 0.5], ["Rh", "2h", 0.5, 0.5, 0.1285], ["Rh", "2h", 0.5, 0.5, 0.3132]], "relaxed_in": "r²SCAN", "before_relaxation": {"source": "a calculated one from the Alexandria database", "space_group": "P4/mmm", "cell": {"a": 3.275, "c": 17.023}, "sites": [["Ca", "1a", 0, 0, 0], ["Hf", "2g", 0, 0, 0.2091], ["Hf", "2g", 0, 0, 0.4039], ["Rh", "1d", 0.5, 0.5, 0.5], ["Rh", "2h", 0.5, 0.5, 0.1275], ["Rh", "2h", 0.5, 0.5, 0.3118]]}}, "values": {"formation_energy_eV_per_atom": -0.861, "energy_above_hull_meV_per_atom": 23, "cohesive_energy_eV_per_atom": 6.33, "band_gap_eV": 0.0, "states_at_fermi_level_per_eV_per_atom": 0.62, "unenhanced_sommerfeld_coefficient_mJ_per_K2_per_mol_of_atoms": 1.46, "density_g_per_cm3": 11.69, "volume_Å3_per_atom": 18.03, "magnetic_order": "none", "formation_energy_with_spin_orbit_eV_per_atom": -0.866, "band_gap_with_spin_orbit_eV": 0.0, "states_at_fermi_level_with_spin_orbit_per_eV_per_atom": 0.62, "dimensions_of_bonding": 3, "is_polar": false, "nearest_neighbours_Å": {"Hf–Rh": 2.68, "Ca–Rh": 3.18}, "neighbours": {"Ca": "8 Rh at 3.18 Å and 4 Ca at 3.25 Å", "Hf1": "8 Rh (4 at 2.68 and 4 at 2.90 Å) and 5 Hf (4 at 3.25 and 1 at 3.33 Å)", "Hf2": "8 Rh (4 at 2.77 and 4 at 2.82 Å) and 6 Hf (4 at 3.25, 1 at 3.27 and 1 at 3.33 Å)", "Rh1": "8 Hf at 2.82 Å and 6 Rh (2 at 3.19 and 4 at 3.25 Å)", "Rh2": "4 Hf at 2.68 Å, 5 Rh (1 at 3.15 and 4 at 3.25 Å) and 4 Ca at 3.18 Å", "Rh3": "8 Hf (4 at 2.77 and 4 at 2.90 Å) and 6 Rh (1 at 3.15, 1 at 3.19 and 4 at 3.25 Å)"}, "shortest_distances_of_other_pairs_Å": {"Ca–Hf": 3.57}, "lowest_mixture_of_other_formulas": [{"formula": "CaHf2Rh3", "space_group": "P4/mmm", "share_of_atoms": 0.6, "formation_energy_eV_per_atom": -0.843, "structure_is_from": "OQMD"}, {"formula": "HfRh", "space_group": "Cmcm", "share_of_atoms": 0.4, "formation_energy_eV_per_atom": -0.946, "structure_is_by_analogy": true}], "energy_above_that_mixture_meV_per_atom": 23}, "notes_on_the_results": {"notes": ["The relaxed crystal is itself among the listed phases, one from Alexandria.", "No lower state came from starting with parallel or opposed spins."]}, "run_times": {"relaxation_and_ground_state": ["The learned potential PET-MAD, first guess at the structure, which DFT may not use (10 atoms): 11 s on 4 vCPUs (AMD EPYC).", "r²SCAN single point, 9 runs (10 atoms): from 8 s (256 k-points, light settings) to 26 s (196 k-points, spin-polarised, light settings) on 4 vCPUs (AMD EPYC), summing to 2.8 min.", "r²SCAN single point, 4 runs (20 atoms, spin-polarised, light settings): from 16 s (98 k-points) to 24 s (100 k-points) on 16 vCPUs (AMD EPYC), summing to 77 s.", "r²SCAN relaxation, 2 runs (10 atoms): 14 s (256 k-points, 6 steps) and 15 s (484 k-points, 4 steps) on 16 vCPUs (AMD EPYC).", "r²SCAN single point with band energies (10 atoms, 288 k-points, bands at 141 k-points): 14 s on 16 vCPUs (AMD EPYC).", "r²SCAN single point with density of states (10 atoms, 98 k-points, 784-point k-mesh for the density of states): 24 s on 4 vCPUs (AMD EPYC).", "r²SCAN+SOC single point with density of states (10 atoms, 98 k-points, 784-point k-mesh for the density of states): 33 s on 16 vCPUs (AMD EPYC).", "Together these used 54 vCPU-minutes."]}}